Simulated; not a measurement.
{"formula": "Ba3La2(CO3)5F2", "space_group": "C2/m", "property": "Bader charges", "method": {"name": "r²SCAN, with Bader's analysis of the density", "program": "our DFT code", "known_error": "In our tests on over 100 crystals, our DFT code's and VASP's mean charges of an element differed by 0.01 e in the median, and by about 0.3 e at most, in perchlorates, where our DFT code's match a calculation with all the electrons."}, "notes": ["Sites are numbered by element in the order of the structure's list, and are given only where an element's atoms differ by 0.05 e or more.", "A Bader charge is not an oxidation state: in a salt it's usually smaller, and in an alloy it also counts how the atoms share the space.", "Our own script averages the atoms' charges, and gives any maximum of the density on a bond between two like atoms of a non-metal or metalloid to those atoms.", "The remaining notes are on the crystal's structure and ground state.", "The gap in r²SCAN is typically 20 to 30% too narrow, by our tests."], "values": {"mean_charges_e": {"Ba": 1.71, "La": 2.3, "C": 2.35, "O": -1.32, "F": -0.83}, "charges_of_unlike_sites_e": {"Ba1": 1.7, "Ba2": 1.74, "Ba3": 1.71, "Ba4": 1.68}, "mean_basin_volumes_Å3": {"Ba": 23.7, "La": 17.3, "C": 3.2, "O": 14.1, "F": 15.0}}, "structure": {"cell": {"a": 21.49, "b": 5.106, "c": 13.275, "beta": 94.81}, "sites": [["Ba", "2a", 0, 0, 0], ["Ba", "2d", 0, 0.5, 0.5], ["Ba", "4i", 0.1862, 0, 0.5954], ["Ba", "4i", 0.3075, 0, 0.8995], ["La", "4i", 0.1001, 0, 0.3155], ["La", "4i", 0.3948, 0, 0.2121], ["C", "4i", 0.0414, 0, 0.6996], ["C", "4i", 0.1503, 0, 0.9612], ["C", "4i", 0.254, 0, 0.2244], ["C", "4i", 0.3391, 0, 0.5969], ["C", "4i", 0.4516, 0, 0.8545], ["O", "4i", 0.0993, 0, 0.7336], ["O", "4i", 0.1943, 0, 0.2194], ["O", "4i", 0.2058, 0, 0.0036], ["O", "4i", 0.3974, 0, 0.6305], ["O", "4i", 0.4905, 0, 0.1131], ["O", "8j", 0.0125, 0.2182, 0.6858], ["O", "8j", 0.0779, 0.2817, 0.1584], ["O", "8j", 0.1211, 0.2178, 0.9426], ["O", "8j", 0.1895, 0.2808, 0.4167], ["O", "8j", 0.2153, 0.2832, 0.7754], ["F", "4i", 0.073, 0, 0.4861], ["F", "4i", 0.3747, 0, 0.388]], "relaxed_in": "r²SCAN", "starting_structure": "a measured one from the Crystallography Open Database"}, "ground_state": {"method": "r²SCAN", "program": "our DFT code", "energy_above_hull_meV_per_atom": 0, "magnetic_order": "none"}, "run_times": {"this_property": ["Our DFT code, r²SCAN single point with Bader charges (54 atoms, 60 k-points): 49 s on 16 vCPUs (AMD EPYC)."]}}